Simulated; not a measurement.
{"material": "amorphous AlPO₄ on SiGe₃", "family": "amorphous insulators on silicon, germanium and other cubic channels", "design": {"channel": "SiGe3", "host": "Al", "guest": "P", "share": 0.5, "nitrogen": 0}, "what": "one periodic stack of amorphous AlPO₄ and SiGe₃(001), with two interfaces", "formula": "Al23Ge64O108P23Si24", "method": "A stack is periodic, with two abrupt interfaces on SiGe₃(001), and has no native oxide, interlayer, hydrogen or fixed charge. The insulator has just enough extra anions to take the electrons of the faces' cut bonds. The channel is an unstrained, ordered cell of eight atoms, and not a random alloy. The insulator was melted and quenched between the faces by the learned potential PET-MAD, with every mass set to 25 u, under restraints that keep the channel whole, its back bonds free of anions, the anions apart and the film unpolarised. Then r²SCAN relaxed it for up to about eight steps at one k-point, with the channel's inner planes held, and lined up the two sides by the potentials at their atoms. The insulator's edges are medians over 6 cells of the glass alone, which PET-MAD quenched and r²SCAN relaxed. They are from PBE0 with 1/ε∞ of exact exchange, in one snapshot of PET-MAD's zero-point and 300 K vibrations. The channel's edges are HSE06's at r²SCAN's lattice, with the valence edge raised as spin–orbit coupling raises r²SCAN's. The code is our DFT code, but for the channel's lattice and spin–orbit shift and the glass's ε∞, which are VASP's.", "check_against_measurements": {"summary": "This method failed its check, against internal photoemission from one group on 12 channels and photoemission from seven groups on silicon. Between channels, a change in the insulator's conduction edge over the channel's valence edge was 0.68 eV off (root mean square), where 0.5 was allowed and predicting no change gives 0.70. A change of insulator was 0.69 eV off for electrons, against 0.64, and 0.87 for holes, against 0.92. Without silica, both were about twice as far off as predicting no change. Against internal photoemission, the conduction edges of insulators other than silica lay 0.5 eV too low on silicon, on average, and 0.5 eV too high on germanium. Barriers for holes were 0.7 eV too high on average, and Al₂O₃'s and HfO₂'s on silicon 0.9 to 2.3 eV too high. Nine of the alloy channels weren't compared, SiGe among them. The channel's gap, which the barrier for electrons subtracts, is unchecked, as are the density, the permittivity and the bonds.", "properties": {}}, "caveats": ["The potential feels no long-range field, and it sets where the ions near the interface end up, and so the interface's dipole. Melting eight pairs again in r²SCAN moved their mean barriers by up to 0.7 eV, and the standard errors leave that out.", "A stack has a gap if r²SCAN gives it over 0.3 eV at its one k-point. The others are averaged in, and the mean is unsound if they are the majority.", "By our own rule, a cell is partly crystallised if its cations' strongest Bragg peak is over half a perfect crystal's. Glassy ones have 0.15 to 0.4 of it, and some lie between.", "The hybrid's gaps of these glasses can miss those of real films by about 2 eV either way. Silica's is 9.9 eV against a measured 8.9 (Afanas'ev and Stesmans, 2000)."], "this_stack": {"electron_barrier_ev": 4.399, "hole_barrier_ev": 3.848, "r2scan_gap_at_one_k_point_ev": 0.631}, "mean_of_all_stacks": {"electron_barrier_ev": 3.928, "hole_barrier_ev": 4.32, "percent_with_a_gap": 50.0}, "partly_crystallised": false, "strongest_bragg_peak_of_the_cations": 0.19, "mean_atom_of_the_channel_faces": {"bonds_to_insulator_anions": 2.188, "bonds_to_insulator_cations": 0.062, "bonds_along_the_face": 0.0, "share_with_under_four_bonds": 0.062}, "largest_force_left_ev_angstrom": 0.097, "quench_ps": 13.8, "structure_from_learned_potential": {"lattice_angstrom": [[11.229, 0.0, 0.0], [0.0, 11.229, 0.0], [0.0, 0.0, 35.621]], "sites_fractional": [["Ge", 0.9674, 0.9903, 0.3949], ["Ge", 0.2736, 0.3383, 0.4068], ["Ge", 0.9754, 0.4798, 0.3949], ["Ge", 0.2639, 0.7696, 0.3942], ["Ge", 0.4785, 0.9862, 0.3922], ["Ge", 0.7652, 0.2773, 0.3841], ["Ge", 0.4924, 0.5077, 0.3875], ["Ge", 0.7627, 0.768, 0.3914], ["Ge", 0.3662, 0.1364, 0.3556], ["Ge", 0.3625, 0.6311, 0.3509], ["Ge", 0.8735, 0.1268, 0.3503], ["Ge", 0.8759, 0.6253, 0.354], ["Si", 0.13, 0.3784, 0.3565], ["Si", 0.125, 0.8877, 0.3574], ["Si", 0.631, 0.3962, 0.3495], ["Si", 0.6231, 0.8808, 0.3537], ["Si", 0.2489, 0.0031, 0.3166], ["Si", 0.2448, 0.4984, 0.315], ["Si", 0.747, 0.9991, 0.3147], ["Si", 0.7564, 0.5091, 0.313], ["Ge", 0.0093, 0.252, 0.3158], ["Ge", 0.0062, 0.7553, 0.3175], ["Ge", 0.5045, 0.2549, 0.3163], ["Ge", 0.5016, 0.7522, 0.3153], ["Ge", 0.1264, 0.1236, 0.2758], ["Ge", 0.3736, 0.3764, 0.2758], ["Ge", 0.1264, 0.6236, 0.2758], ["Ge", 0.3736, 0.8764, 0.2758], ["Ge", 0.6264, 0.1236, 0.2758], ["Ge", 0.8736, 0.3764, 0.2758], ["Ge", 0.6264, 0.6236, 0.2758], ["Ge", 0.8736, 0.8764, 0.2758], ["Ge", 0.0014, 0.9986, 0.2355], ["Ge", 0.2486, 0.2514, 0.2355], ["Ge", 0.0014, 0.4986, 0.2355], ["Ge", 0.2486, 0.7514, 0.2355], ["Ge", 0.5014, 0.9986, 0.2355], ["Ge", 0.7486, 0.2514, 0.2355], ["Ge", 0.5014, 0.4986, 0.2355], ["Ge", 0.7486, 0.7514, 0.2355], ["Ge", 0.3736, 0.1236, 0.1961], ["Ge", 0.3736, 0.6236, 0.1961], ["Ge", 0.8736, 0.1236, 0.1961], ["Ge", 0.8736, 0.6236, 0.1961], ["Si", 0.1264, 0.3764, 0.1961], ["Si", 0.1264, 0.8764, 0.1961], ["Si", 0.6264, 0.3764, 0.1961], ["Si", 0.6264, 0.8764, 0.1961], ["Si", 0.2486, 0.9986, 0.1576], ["Si", 0.2486, 0.4986, 0.1576], ["Si", 0.7486, 0.9986, 0.1576], ["Si", 0.7486, 0.4986, 0.1576], ["Ge", 0.0014, 0.2514, 0.1576], ["Ge", 0.0014, 0.7514, 0.1576], ["Ge", 0.5014, 0.2514, 0.1576], ["Ge", 0.5014, 0.7514, 0.1576], ["Ge", 0.1264, 0.1236, 0.1182], ["Ge", 0.3736, 0.3764, 0.1182], ["Ge", 0.1264, 0.6236, 0.1182], ["Ge", 0.3736, 0.8764, 0.1182], ["Ge", 0.6264, 0.1236, 0.1182], ["Ge", 0.8736, 0.3764, 0.1182], ["Ge", 0.6264, 0.6236, 0.1182], ["Ge", 0.8736, 0.8764, 0.1182], ["Ge", 0.0062, 0.9935, 0.0788], ["Ge", 0.248, 0.2564, 0.0737], ["Ge", 0.0167, 0.4933, 0.0715], ["Ge", 0.245, 0.7516, 0.0767], ["Ge", 0.5024, 0.9997, 0.078], ["Ge", 0.7545, 0.2472, 0.0787], ["Ge", 0.4948, 0.5018, 0.0804], ["Ge", 0.7595, 0.7477, 0.0742], ["Ge", 0.3624, 0.1071, 0.0374], ["Ge", 0.3535, 0.6057, 0.0399], ["Ge", 0.8853, 0.1224, 0.0414], ["Ge", 0.9099, 0.6315, 0.0279], ["Si", 0.1469, 0.3861, 0.0243], ["Si", 0.1289, 0.8821, 0.0357], ["Si", 0.621, 0.3723, 0.0448], ["Si", 0.6339, 0.8882, 0.0387], ["Si", 0.246, 0.9948, 0.992], ["Si", 0.2621, 0.5026, 0.9716], ["Si", 0.7774, 0.9921, 0.0018], ["Si", 0.693, 0.5072, 0.0018], ["Ge", 0.0277, 0.2105, 0.9961], ["Ge", 0.9909, 0.7991, 0.9832], ["Ge", 0.5011, 0.2404, 0.0101], ["Ge", 0.5125, 0.7312, 0.0129], ["O", 0.1386, 0.0539, 0.6028], ["P", 0.9159, 0.0371, 0.4794], ["P", 0.6552, 0.2235, 0.6594], ["O", 0.2605, 0.0186, 0.9444], ["O", 0.4377, 0.6813, 0.8193], ["O", 0.5313, 0.0189, 0.4383], ["O", 0.9048, 0.1945, 0.499], ["O", 0.3181, 0.1304, 0.6436], ["P", 0.7667, 0.5102, 0.7849], ["O", 0.8253, 0.2305, 0.763], ["O", 0.4995, 0.7721, 0.6299], ["O", 0.8992, 0.3083, 0.8642], ["O", 0.2945, 0.8469, 0.8142], ["O", 0.3893, 0.2081, 0.486], ["O", 0.913, 0.9459, 0.8871], ["O", 0.16, 0.3188, 0.8735], ["O", 0.3284, 0.6407, 0.549], ["O", 0.1121, 0.0253, 0.6796], ["O", 0.4724, 0.7982, 0.5594], ["O", 0.4015, 0.4673, 0.9648], ["O", 0.6466, 0.5736, 0.7886], ["O", 0.3552, 0.8093, 0.5022], ["P", 0.9889, 0.3304, 0.6591], ["O", 0.1412, 0.5294, 0.5697], ["O", 0.8596, 0.1184, 0.8232], ["O", 0.3594, 0.8442, 0.9141], ["O", 0.3045, 0.0112, 0.4651], ["O", 0.2181, 0.6388, 0.7631], ["O", 0.1453, 0.0647, 0.8182], ["Al", 0.8077, 0.447, 0.9409], ["Al", 0.6578, 0.1065, 0.452], ["Al", 0.1026, 0.3938, 0.833], ["O", 0.3323, 0.8688, 0.9901], ["O", 0.9909, 0.0583, 0.7568], ["O", 0.7681, 0.2964, 0.9508], ["O", 0.8738, 0.8692, 0.4068], ["P", 0.9341, 0.2215, 0.5398], ["Al", 0.2121, 0.2951, 0.713], ["P", 0.241, 0.5365, 0.5402], ["O", 0.18, 0.1714, 0.7422], ["O", 0.5246, 0.3075, 0.889], ["Al", 0.8138, 0.0418, 0.8643], ["O", 0.7951, 0.492, 0.8915], ["O", 0.3106, 0.891, 0.6438], ["O", 0.5252, 0.5361, 0.896], ["O", 0.2143, 0.4662, 0.8081], ["O", 0.9871, 0.0595, 0.4397], ["O", 0.8704, 0.5927, 0.7941], ["O", 0.7223, 0.1096, 0.6475], ["O", 0.425, 0.3639, 0.3942], ["O", 0.2076, 0.4278, 0.739], ["O", 0.9446, 0.2225, 0.6362], ["Al", 0.5145, 0.5525, 0.9447], ["P", 0.3389, 0.7854, 0.5438], ["O", 0.2459, 0.8474, 0.5644], ["O", 0.6109, 0.1964, 0.4891], ["P", 0.6829, 0.9016, 0.8071], ["O", 0.6117, 0.6021, 0.4885], ["O", 0.6445, 0.6344, 0.0139], ["O", 0.0484, 0.1435, 0.5486], ["O", 0.6795, 0.1865, 0.4119], ["O", 0.6773, 0.8366, 0.5837], ["O", 0.3139, 0.2454, 0.919], ["O", 0.1884, 0.893, 0.7434], ["O", 0.1961, 0.4267, 0.9354], ["O", 0.4649, 0.0485, 0.9174], ["O", 0.2747, 0.1641, 0.5578], ["P", 0.3867, 0.2425, 0.6503], ["Al", 0.7972, 0.3266, 0.7254], ["O", 0.9033, 0.3579, 0.6909], ["P", 0.4459, 0.8955, 0.6481], ["O", 0.143, 0.284, 0.5943], ["O", 0.2543, 0.4483, 0.439], ["O", 0.3472, 0.3047, 0.686], ["O", 0.4907, 0.0238, 0.5119], ["O", 0.488, 0.7004, 0.9606], ["O", 0.185, 0.5598, 0.5023], ["O", 0.031, 0.292, 0.8021], ["O", 0.2838, 0.1889, 0.4244], ["O", 0.005, 0.4947, 0.8565], ["O", 0.5446, 0.8033, 0.4595], ["P", 0.9162, 0.4303, 0.8827], ["Al", 0.0927, 0.1543, 0.7843], ["Al", 0.1989, 0.949, 0.8429], ["O", 0.6777, 0.2661, 0.6992], ["O", 0.1377, 0.1, 0.9928], ["Al", 0.4659, 0.2041, 0.922], ["O", 0.7008, 0.3085, 0.6283], ["O", 0.0429, 0.7833, 0.7997], ["O", 0.3776, 0.8724, 0.4079], ["Al", 0.1666, 0.5665, 0.4532], ["P", 0.5945, 0.6771, 0.4556], ["O", 0.8586, 0.8888, 0.9834], ["O", 0.93, 0.7347, 0.867], ["P", 0.4806, 0.4272, 0.8748], ["O", 0.4977, 0.9356, 0.6833], ["P", 0.8103, 0.171, 0.942], ["O", 0.5193, 0.1997, 0.6566], ["O", 0.2979, 0.0171, 0.8747], ["O", 0.773, 0.4017, 0.8108], ["O", 0.0031, 0.7903, 0.9315], ["P", 0.4987, 0.159, 0.5101], ["O", 0.7712, 0.7987, 0.8092], ["O", 0.9443, 0.1611, 0.9512], ["O", 0.1639, 0.1853, 0.4842], ["O", 0.7753, 0.4677, 0.7441], ["O", 0.5523, 0.8624, 0.7989], ["O", 0.9635, 0.3515, 0.5489], ["Al", 0.0554, 0.4112, 0.5858], ["Al", 0.8712, 0.2774, 0.8144], ["O", 0.5008, 0.4384, 0.8335], ["O", 0.8346, 0.1786, 0.5663], ["P", 0.4333, 0.8146, 0.8307], ["Al", 0.1192, 0.0161, 0.7268], ["Al", 0.1772, 0.7861, 0.7765], ["O", 0.9588, 0.4185, 0.9241], ["O", 0.3893, 0.3201, 0.615], ["Al", 0.3396, 0.7611, 0.9552], ["O", 0.497, 0.9624, 0.6095], ["O", 0.8714, 0.3668, 0.4079], ["Al", 0.3654, 0.2927, 0.5664], ["Al", 0.4988, 0.5542, 0.8001], ["O", 0.3151, 0.4221, 0.543], ["O", 0.7356, 0.0829, 0.9674], ["O", 0.1145, 0.8619, 0.8751], ["O", 0.1112, 0.3061, 0.6754], ["O", 0.7167, 0.6926, 0.4323], ["P", 0.2574, 0.511, 0.7692], ["P", 0.2485, 0.3515, 0.9035], ["O", 0.2412, 0.6411, 0.9596], ["O", 0.5104, 0.6131, 0.4243], ["P", 0.2744, 0.1426, 0.4674], ["O", 0.3401, 0.4345, 0.8817], ["O", 0.7836, 0.0289, 0.4669], ["O", 0.7777, 0.1357, 0.9022], ["Al", 0.4374, 0.9173, 0.4747], ["O", 0.9942, 0.4347, 0.6305], ["Al", 0.2117, 0.0122, 0.6449], ["P", 0.552, 0.8402, 0.5933], ["Al", 0.8092, 0.1942, 0.6144], ["O", 0.6874, 0.9691, 0.845], ["O", 0.6545, 0.4937, 0.957], ["P", 0.3465, 0.9802, 0.9124], ["P", 0.99, 0.8329, 0.8898], ["Al", 0.8464, 0.0783, 0.774], ["O", 0.7239, 0.9825, 0.7743], ["O", 0.2108, 0.703, 0.4339], ["O", 0.8367, 0.5111, 0.9917], ["O", 0.5312, 0.2424, 0.9634], ["O", 0.4949, 0.2291, 0.5467], ["O", 0.0228, 0.5401, 0.4365], ["Al", 0.9127, 0.727, 0.8167], ["O", 0.3944, 0.5036, 0.7676], ["P", 0.1549, 0.1585, 0.5774]]}, "structure_after_r2scan": {"lattice_angstrom": [[11.229, 0.0, 0.0], [0.0, 11.229, 0.0], [0.0, 0.0, 35.621]], "sites_fractional": [["Ge", 0.9674, 0.9807, 0.3955], ["Ge", 0.2711, 0.3236, 0.4093], ["Ge", 0.9815, 0.4784, 0.3955], ["Ge", 0.2645, 0.7591, 0.3948], ["Ge", 0.4828, 0.9755, 0.394], ["Ge", 0.7684, 0.2772, 0.3894], ["Ge", 0.4911, 0.4959, 0.3894], ["Ge", 0.759, 0.7636, 0.3925], ["Ge", 0.3847, 0.1185, 0.3524], ["Ge", 0.3651, 0.6226, 0.3521], ["Ge", 0.8691, 0.123, 0.3539], ["Ge", 0.8742, 0.6208, 0.3546], ["Si", 0.1321, 0.3719, 0.3564], ["Si", 0.1249, 0.8802, 0.3592], ["Si", 0.636, 0.391, 0.3522], ["Si", 0.624, 0.8762, 0.3525], ["Si", 0.2453, 0.9991, 0.317], ["Si", 0.245, 0.4957, 0.315], ["Si", 0.7475, 0.9994, 0.3149], ["Si", 0.7538, 0.5055, 0.3133], ["Ge", 0.0044, 0.2476, 0.3168], ["Ge", 0.004, 0.7538, 0.3176], ["Ge", 0.5069, 0.258, 0.3164], ["Ge", 0.499, 0.7483, 0.3152], ["Ge", 0.1264, 0.1236, 0.2758], ["Ge", 0.3736, 0.3764, 0.2758], ["Ge", 0.1264, 0.6236, 0.2758], ["Ge", 0.3736, 0.8764, 0.2758], ["Ge", 0.6264, 0.1236, 0.2758], ["Ge", 0.8736, 0.3764, 0.2758], ["Ge", 0.6264, 0.6236, 0.2758], ["Ge", 0.8736, 0.8764, 0.2758], ["Ge", 0.0014, 0.9986, 0.2355], ["Ge", 0.2486, 0.2514, 0.2355], ["Ge", 0.0014, 0.4986, 0.2355], ["Ge", 0.2486, 0.7514, 0.2355], ["Ge", 0.5014, 0.9986, 0.2355], ["Ge", 0.7486, 0.2514, 0.2355], ["Ge", 0.5014, 0.4986, 0.2355], ["Ge", 0.7486, 0.7514, 0.2355], ["Ge", 0.3736, 0.1236, 0.1961], ["Ge", 0.3736, 0.6236, 0.1961], ["Ge", 0.8736, 0.1236, 0.1961], ["Ge", 0.8736, 0.6236, 0.1961], ["Si", 0.1264, 0.3764, 0.1961], ["Si", 0.1264, 0.8764, 0.1961], ["Si", 0.6264, 0.3764, 0.1961], ["Si", 0.6264, 0.8764, 0.1961], ["Si", 0.2486, 0.9986, 0.1576], ["Si", 0.2486, 0.4986, 0.1576], ["Si", 0.7486, 0.9986, 0.1576], ["Si", 0.7486, 0.4986, 0.1576], ["Ge", 0.0014, 0.2514, 0.1576], ["Ge", 0.0014, 0.7514, 0.1576], ["Ge", 0.5014, 0.2514, 0.1576], ["Ge", 0.5014, 0.7514, 0.1576], ["Ge", 0.1264, 0.1236, 0.1182], ["Ge", 0.3736, 0.3764, 0.1182], ["Ge", 0.1264, 0.6236, 0.1182], ["Ge", 0.3736, 0.8764, 0.1182], ["Ge", 0.6264, 0.1236, 0.1182], ["Ge", 0.8736, 0.3764, 0.1182], ["Ge", 0.6264, 0.6236, 0.1182], ["Ge", 0.8736, 0.8764, 0.1182], ["Ge", 0.0034, 0.9951, 0.0795], ["Ge", 0.2467, 0.2562, 0.0739], ["Ge", 0.0145, 0.4963, 0.072], ["Ge", 0.2433, 0.7513, 0.0772], ["Ge", 0.4993, 0.0034, 0.0784], ["Ge", 0.7522, 0.248, 0.08], ["Ge", 0.4921, 0.5036, 0.081], ["Ge", 0.755, 0.7501, 0.0749], ["Ge", 0.362, 0.1105, 0.0367], ["Ge", 0.3491, 0.6047, 0.0403], ["Ge", 0.8791, 0.1225, 0.043], ["Ge", 0.9058, 0.6372, 0.0299], ["Si", 0.1415, 0.3848, 0.0254], ["Si", 0.1263, 0.8835, 0.0371], ["Si", 0.619, 0.373, 0.0464], ["Si", 0.6262, 0.8884, 0.0394], ["Si", 0.2424, 0.9933, 0.9942], ["Si", 0.2579, 0.4971, 0.975], ["Si", 0.7704, 0.993, 0.0047], ["Si", 0.6895, 0.5103, 0.0052], ["Ge", 0.0216, 0.2079, 0.9982], ["Ge", 0.983, 0.8032, 0.9871], ["Ge", 0.4986, 0.2476, 0.0092], ["Ge", 0.5064, 0.7302, 0.0146], ["O", 0.1182, 0.0356, 0.6077], ["P", 0.9079, 0.0151, 0.4787], ["P", 0.6377, 0.2083, 0.6645], ["O", 0.2524, 0.0163, 0.9468], ["O", 0.4263, 0.6811, 0.8222], ["O", 0.5373, 0.0173, 0.4375], ["O", 0.884, 0.1664, 0.5032], ["O", 0.2993, 0.1108, 0.6507], ["P", 0.757, 0.5166, 0.7876], ["O", 0.8093, 0.2357, 0.7678], ["O", 0.4594, 0.7429, 0.6416], ["O", 0.8872, 0.3154, 0.8682], ["O", 0.286, 0.8482, 0.8177], ["O", 0.3884, 0.1829, 0.4873], ["O", 0.8985, 0.9497, 0.893], ["O", 0.1518, 0.3214, 0.8756], ["O", 0.3128, 0.6115, 0.5571], ["O", 0.0825, 0.0227, 0.6847], ["O", 0.4577, 0.7656, 0.5697], ["O", 0.3981, 0.4603, 0.9687], ["O", 0.6365, 0.5799, 0.7909], ["O", 0.336, 0.7865, 0.5129], ["P", 0.9695, 0.3198, 0.6621], ["O", 0.1198, 0.5022, 0.5696], ["O", 0.846, 0.1252, 0.8282], ["O", 0.3481, 0.8402, 0.9165], ["O", 0.3003, 0.9887, 0.466], ["O", 0.2081, 0.6418, 0.7649], ["O", 0.1372, 0.0729, 0.8227], ["Al", 0.8049, 0.4505, 0.9449], ["Al", 0.6568, 0.103, 0.4544], ["Al", 0.0934, 0.399, 0.8355], ["O", 0.3255, 0.8641, 0.992], ["O", 0.976, 0.0612, 0.763], ["O", 0.7679, 0.3001, 0.9569], ["O", 0.8779, 0.8558, 0.4068], ["P", 0.9134, 0.1921, 0.5439], ["Al", 0.1949, 0.295, 0.7155], ["P", 0.2267, 0.5113, 0.5429], ["O", 0.1627, 0.1742, 0.7458], ["O", 0.5171, 0.2985, 0.8876], ["Al", 0.8019, 0.0467, 0.869], ["O", 0.7908, 0.5011, 0.8963], ["O", 0.2762, 0.8731, 0.6538], ["O", 0.5233, 0.5245, 0.8989], ["O", 0.2037, 0.4701, 0.8099], ["O", 0.9865, 0.0451, 0.4416], ["O", 0.8593, 0.6013, 0.7966], ["O", 0.7061, 0.0928, 0.6553], ["O", 0.4223, 0.3547, 0.3985], ["O", 0.1956, 0.4299, 0.7409], ["O", 0.9248, 0.2071, 0.6418], ["Al", 0.5093, 0.5459, 0.9471], ["P", 0.3232, 0.7557, 0.5542], ["O", 0.2331, 0.8147, 0.5768], ["O", 0.6084, 0.162, 0.4973], ["P", 0.672, 0.9059, 0.8126], ["O", 0.6133, 0.6029, 0.4914], ["O", 0.6403, 0.6367, 0.0178], ["O", 0.0321, 0.1186, 0.5512], ["O", 0.6828, 0.2176, 0.4243], ["O", 0.6531, 0.7962, 0.602], ["O", 0.3088, 0.2414, 0.9197], ["O", 0.1745, 0.9004, 0.7488], ["O", 0.194, 0.4213, 0.938], ["O", 0.4579, 0.042, 0.9211], ["O", 0.2567, 0.1391, 0.5621], ["P", 0.3691, 0.2236, 0.6547], ["Al", 0.7799, 0.3264, 0.7286], ["O", 0.8856, 0.3521, 0.694], ["P", 0.411, 0.871, 0.6582], ["O", 0.1217, 0.2625, 0.5971], ["O", 0.2416, 0.4257, 0.4432], ["O", 0.3299, 0.2943, 0.6889], ["O", 0.4729, 0.9973, 0.5175], ["O", 0.4813, 0.6943, 0.9626], ["O", 0.1843, 0.5464, 0.5044], ["O", 0.0179, 0.2967, 0.8061], ["O", 0.2805, 0.1712, 0.426], ["O", 0.9981, 0.5002, 0.8599], ["O", 0.5161, 0.7894, 0.463], ["P", 0.9096, 0.4366, 0.8864], ["Al", 0.0798, 0.1589, 0.7886], ["Al", 0.1892, 0.9527, 0.8454], ["O", 0.6607, 0.2598, 0.7034], ["O", 0.1324, 0.0996, 0.9953], ["Al", 0.4604, 0.1982, 0.9218], ["O", 0.6812, 0.2867, 0.6317], ["O", 0.0385, 0.7839, 0.8056], ["O", 0.3776, 0.8652, 0.405], ["Al", 0.1714, 0.5582, 0.4549], ["P", 0.5849, 0.6715, 0.4579], ["O", 0.8516, 0.8917, 0.9854], ["O", 0.9222, 0.7399, 0.8718], ["P", 0.4754, 0.4216, 0.8756], ["O", 0.4636, 0.9113, 0.6933], ["P", 0.8034, 0.1744, 0.9459], ["O", 0.5015, 0.1824, 0.663], ["O", 0.2929, 0.0155, 0.8772], ["O", 0.764, 0.4116, 0.815], ["O", 0.0004, 0.7954, 0.9359], ["P", 0.489, 0.1319, 0.5144], ["O", 0.7652, 0.8076, 0.8152], ["O", 0.9375, 0.1578, 0.9537], ["O", 0.1632, 0.1626, 0.4868], ["O", 0.7656, 0.4693, 0.7473], ["O", 0.5432, 0.862, 0.8043], ["O", 0.9378, 0.3231, 0.5528], ["Al", 0.0323, 0.3882, 0.5874], ["Al", 0.8582, 0.2844, 0.8184], ["O", 0.4937, 0.4393, 0.8345], ["O", 0.8197, 0.1453, 0.5721], ["P", 0.4225, 0.8132, 0.8347], ["Al", 0.0999, 0.0193, 0.7315], ["Al", 0.168, 0.7878, 0.7798], ["O", 0.9548, 0.4222, 0.9276], ["O", 0.3727, 0.2945, 0.6182], ["Al", 0.3326, 0.7555, 0.9572], ["O", 0.4701, 0.9313, 0.6198], ["O", 0.8814, 0.3659, 0.4101], ["Al", 0.3483, 0.2669, 0.5696], ["Al", 0.4886, 0.5568, 0.8015], ["O", 0.299, 0.3959, 0.5458], ["O", 0.7277, 0.0867, 0.9713], ["O", 0.1028, 0.8739, 0.8793], ["O", 0.0926, 0.3009, 0.6786], ["O", 0.7034, 0.7063, 0.4352], ["P", 0.2466, 0.5134, 0.7707], ["P", 0.2434, 0.349, 0.905], ["O", 0.2355, 0.6346, 0.9621], ["O", 0.5095, 0.5965, 0.4277], ["P", 0.2715, 0.1217, 0.4683], ["O", 0.3357, 0.4317, 0.8836], ["O", 0.7796, 0.0115, 0.4628], ["O", 0.765, 0.1429, 0.9064], ["Al", 0.4144, 0.8897, 0.4842], ["O", 0.9731, 0.4186, 0.6319], ["Al", 0.1847, 0.9999, 0.6511], ["P", 0.5254, 0.8059, 0.6063], ["Al", 0.7912, 0.1715, 0.6197], ["O", 0.6745, 0.974, 0.8505], ["O", 0.6506, 0.4951, 0.9609], ["P", 0.3386, 0.9761, 0.9149], ["P", 0.9805, 0.8397, 0.8942], ["Al", 0.8311, 0.0842, 0.7789], ["O", 0.7094, 0.9878, 0.7798], ["O", 0.2319, 0.6904, 0.4369], ["O", 0.8334, 0.517, 0.9953], ["O", 0.528, 0.2429, 0.9625], ["O", 0.4774, 0.2016, 0.5509], ["O", 0.0286, 0.5487, 0.4355], ["Al", 0.9046, 0.7312, 0.8211], ["O", 0.3833, 0.5055, 0.7694], ["P", 0.1354, 0.1365, 0.5808]]}, "definitions": "The barrier for holes is the channel's valence edge less the insulator's, and that for electrons is the insulator's conduction edge less the channel's. By our own rule, the glass's valence edge passes over one filled level for every 20 anions, which in oxides usually puts it 0.2 to 0.7 eV under the highest, and with nitrogen can put it further. Its conduction edge passes over up to as many empty levels that are spread over fewer than ten atoms.", "run_times": ["r²SCAN and HSE06 on the channel's crystal in our DFT code (8 atoms): 227 s on 16 vCPUs (AMD EPYC).", "melt, quench and vibrations of the glass with PET-MAD, 6 runs (114 atoms): 1,860 to 2,666 s each on 4 vCPUs (AMD EPYC, Intel Xeon).", "r²SCAN relaxation of the glass in our DFT code, 6 runs (114 atoms): 264 to 468 s each on 16 vCPUs (AMD EPYC, Intel Xeon).", "levels of the glass in our DFT code, once with HSE06 and twice with dielectric-dependent PBE0, 6 runs (114 atoms): 201 to 422 s each on 16 vCPUs (AMD EPYC).", "melt and quench of the insulator on the channel with PET-MAD, 10 runs (242 atoms): 917 to 1,650 s each on 16 vCPUs (AMD EPYC).", "r²SCAN relaxation of the stack in our DFT code, 10 runs (242 atoms): 209 to 518 s each on 16 vCPUs (AMD EPYC, Intel Xeon)."]}